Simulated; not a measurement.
{"formula": "Rb3Y2ScS6", "space_group": "C2/m", "property": "orbital make-up of the electronic states", "method": {"name": "r²SCAN+rVV10, with Löwdin's projections of the states", "program": "our DFT code", "known_error": "In our tests on 61 crystals, our DFT code and VASP agreed within 0.05 eV on a centre and 1 point on a share nine times in ten, but another choice of orbitals often changes a share by 10 to 60% of itself, and typically moves a centre by 0.1 eV, or by 0.3 for an early metal's d and 0.7 for a metal's p."}, "notes": ["Our DFT code projects the states on free atoms' orbitals, made orthogonal by Löwdin's method, and our own script averages over energy, so counts and shares are approximate.", "A shell's centre is the mean energy of the middle 80% of its filled states, over all its element's atoms, and its marks are the means around their 10% and 90% points. Its count includes its share of the bonds, so a formally empty shell has one too.", "Energies are from the valence-band top, and states are counted down to −17 eV. A shell may have gaps between its marks, so its centre is a mean and needn't be a level. Weight in a distant band can pull a mark far out, and the centre too.", "The shares of the highest filled and the lowest empty state are means over any states that are degenerate with them. Those within 0.3 eV can differ, since a flatter band nearby can outweigh that state.", "The rest of the states lies in shells that aren't named, such as most elements' outer s, or in no orbital, as between the atoms. Most metals' empty p shells aren't projected on, so their neighbours' counts and shares take in part of that weight.", "The d shells of Y and Sc are wide enough to take in part of the neighbours' states, so their weight in the filled states can be too high.", "These states are calculated without spin–orbit coupling, which would split Rb 4p.", "The remaining notes are on the crystal's structure and ground state.", "The gap in r²SCAN+rVV10 is typically 20 to 30% too narrow, by our tests."], "structure": {"cell": {"a": 6.886, "b": 11.926, "c": 7.933, "beta": 106.84}, "sites": [["Rb", "2a", 0, 0, 0], ["Rb", "4g", 0, 0.3309, 0], ["Y", "4h", 0, 0.1665, 0.5], ["Sc", "2d", 0, 0.5, 0.5], ["S", "4i", 0.2428, 0, 0.6914], ["S", "8j", 0.224, 0.3395, 0.6903]], "relaxed_in": "r²SCAN+rVV10", "starting_structure": "a calculated one from the Alexandria database"}, "values": {"filled_shells": {"Rb 4p": {"electrons_per_atom": 6.0, "centre_eV": -10.28, "lower_mark_eV": -11.0, "upper_mark_eV": -10.0}, "Y 4d": {"electrons_per_atom": 1.7, "centre_eV": null, "lower_mark_eV": null, "upper_mark_eV": -1.1}, "Sc 3d": {"electrons_per_atom": 1.5, "centre_eV": null, "lower_mark_eV": null, "upper_mark_eV": -1.1}, "S 3p": {"electrons_per_atom": 5.0, "centre_eV": -1.52, "lower_mark_eV": -2.6, "upper_mark_eV": -0.5}}, "shares_within_0.3_eV_of_the_valence_band_top_percent": {"S 3p": 95, "Y 4d": 2, "Sc 3d": 1, "the rest": 2}, "shares_within_0.3_eV_of_the_conduction_band_bottom_percent": {"Y 4d": 38, "Sc 3d": 36, "S 3p": 7, "the rest": 19}, "shares_of_the_highest_filled_state_percent": {"S 3p": 98, "the rest": 1}, "shares_of_the_lowest_empty_state_percent": {"Y 4d": 41, "Sc 3d": 33, "S 3p": 6, "the rest": 21}}, "ground_state": {"method": "r²SCAN+rVV10", "program": "our DFT code", "energy_above_hull_meV_per_atom": 8, "magnetic_order": "none"}, "notes_on_the_results": {"notes": ["Part of Y 4d lies far down, among the s bands, which pull its lower mark down to −11.3 eV, and can pull its centre too, which comes out at −2.94 eV, so neither is given as a value.", "Part of Sc 3d lies far down, among the s bands, which pull its lower mark down to −7.9 eV, and can pull its centre too, which comes out at −2.02 eV, so neither is given as a value.", "The highest energy at which Rb 4p holds most of the states is −9.71 eV, and the next band begins 6.45 eV above that."]}, "run_times": {"this_property": ["Our DFT code, r²SCAN+rVV10 single point with density of states (12 atoms, 100 k-points, 800-point k-mesh for the density of states): 42 s on 16 vCPUs (Intel Xeon)."]}}